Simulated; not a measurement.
{"formula": "BaAgAmS3", "space_group": "C2/m", "property": "Bader charges", "method": {"name": "r²SCAN+rVV10, with Bader's analysis of the density", "program": "our DFT code", "known_error": "In our tests on over 100 crystals, our DFT code's and VASP's mean charges of an element differed by 0.01 e in the median, and by about 0.3 e at most, in perchlorates, where our DFT code's match a calculation with all the electrons."}, "notes": ["Sites are numbered by element in the order of the structure's list, and are given only where an element's atoms differ by 0.05 e or more.", "A Bader charge is not an oxidation state: in a salt it's usually smaller, and in an alloy it also counts how the atoms share the space.", "Our own script averages the atoms' charges, and gives any maximum of the density on a bond between two like atoms of a non-metal or metalloid to those atoms.", "Electrons between the atoms, as in an electride, count as an atom's unless the density has a maximum there.", "The values leave out spin–orbit coupling.", "The remaining notes are on the crystal's structure and ground state.", "Nearly all the compounds of Am from which the hull is built are copies of like elements' compounds, so a missing competing phase is likelier than usual.", "A partly filled 5f shell has several states in r²SCAN, and a calculation can end in one that is up to 0.1 eV per atom above the lowest, with another gap and another ranking of the magnetic orders. In our tests against measurement, r²SCAN bound trivalent americium too weakly, by about 0.8 eV for each Am atom, and tetravalent by 0.4. So it can make americium divalent where it really isn't.", "The ground state's moments on americium are the spins alone, without the orbital moments that spin–orbit coupling brings. In trivalent americium, the usual kind, the orbital moment cancels the spin, so americium may really have no moment.", "r²SCAN puts the filled 5f levels of americium too high and the empty ones too low, which can close a gap, and then makes its magnetic order unreliable.", "r²SCAN+rVV10 can give a metal moments that are too large, or that the real one lacks, and can choose the wrong order."], "caution": "The crystal's structure or ground state is in some doubt; see the notes after the results.", "values": {"mean_charges_e": {"Ag": 0.39, "Ba": 1.46, "Am": 1.72, "S": -1.19}, "charges_of_unlike_sites_e": {"S1": -1.18, "S2": -1.01, "S3": -1.23, "S4": -1.24}, "mean_basin_volumes_Å3": {"Ag": 21.1, "Ba": 25.9, "Am": 20.0, "S": 27.5}}, "structure": {"cell": {"a": 17.506, "b": 4.127, "c": 8.537, "beta": 104.11}, "sites": [["Ag", "4i", 0.0144, 0, 0.7051], ["Ba", "4i", 0.365, 0, 0.9328], ["Am", "4i", 0.3367, 0, 0.4183], ["S", "2a", 0, 0, 0], ["S", "2d", 0, 0.5, 0.5], ["S", "4i", 0.1731, 0, 0.3647], ["S", "4i", 0.1745, 0, 0.807]], "relaxed_in": "r²SCAN+rVV10", "starting_structure": "a guess, made by putting other elements into another crystal's structure, with its cell estimated from like compounds, by learned potentials and a fit to DFT's volumes"}, "ground_state": {"method": "r²SCAN+rVV10", "program": "our DFT code", "energy_above_hull_meV_per_atom": 21, "magnetic_order": "ferromagnetic", "kind_of_order_is_decided_in_this_method": false}, "notes_on_the_results": {"notes": ["The remaining notes are on the crystal's structure and ground state.", "The crystal lies 21 meV per atom above another structure of this formula, one built by analogy with a form of BaNdAgS₃, in space group Cmcm.", "The magnetic order is undecided, since the lowest states are too close to rank with confidence.", "Spin–orbit coupling takes the ground state's density of states at the Fermi level from 0.36 to 0.44 per eV per atom."]}, "run_times": {"this_property": ["Our DFT code, r²SCAN+rVV10 single point with Bader charges (12 atoms, 288 k-points, spin-polarised): 2.0 min on 16 vCPUs (Intel Xeon)."]}}